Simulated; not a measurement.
{"formula": "Ca5TeSe4", "space_group": "I4/m", "property": "band gap", "method": {"name": "HSE06, without phonons or spin–orbit coupling, but for the values that name the coupling", "program": "dft", "known_error": "In our tests on 150 semiconductors to which it gave 1 to 4 eV, HSE06 missed the measured gap by 0.3 eV on average, and was up to about 1 eV too narrow in ionic ones."}, "notes": ["HSE06's band edges were sought on its k-mesh, at points where the ground state's bands lie at or near their edges, and where its own levels pointed to a narrower gap. So a place that symmetry doesn't fix is usually taken from those bands, and is only rough.", "The change that spin–orbit coupling makes to the gap is from HSE06 made self-consistent with it.", "In our tests on 16 gaps under 4 eV, HSE06 with the coupling was 0.2 eV narrower than measured on average, and it can be 1 eV narrower in an ionic crystal.", "Coordinates of k are in the reciprocal axes of the conventional cell."], "structure": {"cell": {"a": 9.48, "c": 6.014}, "sites": [["Ca", "2a", 0, 0, 0], ["Ca", "8h", 0.1897, 0.3952, 0], ["Te", "2b", 0, 0, 0.5], ["Se", "8h", 0.1026, 0.6991, 0]], "relaxed_in": "r²SCAN+rVV10", "starting_structure": "a calculated one from the Alexandria database"}, "values": {"band_gap_eV": 2.78, "gap_type": "indirect", "valence_top_at": "Γ", "conduction_bottom_at": "zone-boundary point k = (0.5, 0.5, 0)", "least_direct_gap_eV": 3.3, "least_direct_gap_at": "near k = (0.48, 0.28, 0)", "band_gap_with_spin_orbit_eV": 2.58, "least_direct_gap_with_spin_orbit_eV": 3.12}, "ground_state": {"method": "r²SCAN+rVV10", "program": "dft", "energy_above_hull_meV_per_atom": 20, "band_gap_eV": 2.29, "band_gap_with_spin_orbit_eV": 2.12, "magnetic_order": "none"}, "run_times": {"this_property": ["HSE06 single point with band energies, 2 runs (10 atoms): 28 s (3×3×3 k-mesh, bands at 2 k-points) and 29 s (45 k-points, bands at 3 k-points) on 16 vCPUs (AMD EPYC).", "HSE06+SOC single point with band energies (10 atoms, 3×3×3 k-mesh, bands at 2 k-points): 1.7 min on 32 vCPUs (AMD EPYC).", "Together these used 70 vCPU-minutes."]}}